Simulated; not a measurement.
{"formula": "NaCuHfS3", "space_group": "Cmcm", "property": "electric field gradients and quadrupole couplings", "method": {"name": "r²SCAN", "program": "dft", "known_error": "In our tests on 74 crystals, 83 quadrupole couplings of various elements lay typically 10% from the measured ones, and within 25% four times in five, though small ones can be far off."}, "notes": ["The gradients are for atoms at rest. Vzz is the tensor's principal value of largest size. A coupling is the size of eQVzz/h, for the isotope's tabulated quadrupole moment Q (Stone, IAEA, INDC(NDS)-0833, 2021). A site's number counts its element's sites in the structure's order.", "Spin–orbit coupling is left out, which can move the gradients at and beside Hf. In our tests it moved some heavy elements' by next to nothing, and Bi's in Bi₂Se₃ by over half.", "The remaining notes are on the crystal's structure and ground state.", "r²SCAN puts Cu's and Ag's filled d levels too high, so such a compound's gap is typically 0.6 to 1.1 eV too narrow, and can close."], "caution": "The crystal's structure or ground state is in some doubt; see the notes after the results.", "values": {"sites": {"Na": {"Vzz_1e21_V_per_m2": 0.26, "asymmetry": 0.14, "isotope": "23Na", "quadrupole_coupling_size_MHz": 0.661, "highest_NQR_line_MHz": 0.331}, "Cu": {"Vzz_1e21_V_per_m2": -0.64, "asymmetry": 0.21, "Vzz_axis": "along b", "isotope": "63Cu", "quadrupole_coupling_size_MHz": 3.41, "highest_NQR_line_MHz": 1.72}, "Hf": {"Vzz_1e21_V_per_m2": 10.5, "asymmetry": 0.05, "isotope": "177Hf", "quadrupole_coupling_size_MHz": 857, "highest_NQR_line_MHz": 184}, "S1": {"Vzz_1e21_V_per_m2": 0.5, "asymmetry": 0.61, "isotope": "33S", "quadrupole_coupling_size_MHz": 0.845, "highest_NQR_line_MHz": 0.448}, "S2": {"Vzz_1e21_V_per_m2": 3.25, "asymmetry": 0.39, "isotope": "33S", "quadrupole_coupling_size_MHz": 5.45, "highest_NQR_line_MHz": 2.79}}}, "structure": {"cell": {"a": 3.677, "b": 12.966, "c": 9.718}, "sites": [["Na", "4c", 0, 0.2509, 0.25], ["Cu", "4c", 0, 0.5324, 0.25], ["Hf", "4a", 0, 0, 0], ["S", "4c", 0, 0.9243, 0.25], ["S", "8f", 0, 0.3696, 0.5571]], "relaxed_in": "r²SCAN", "starting_structure": "a calculated one from the Open Quantum Materials Database"}, "ground_state": {"method": "r²SCAN", "program": "dft", "energy_above_hull_meV_per_atom": 7, "magnetic_order": "none"}, "notes_on_the_results": {"notes": ["By Löwdin's projections, Cu's d orbitals hold 9.73 electrons, and dxy + dx²−y² − (dxz + dyz)/2 − dz² is −0.01, with z along the axis of Vzz. These counts move charge from anions to cations, so they compare only between sites with like neighbours, and to about 0.03 electron. A positive imbalance makes Vzz more positive, but uneven p orbitals, which aren't counted, often outweigh it.", "The remaining notes are on the crystal's structure and ground state.", "The crystal lies 7 meV per atom above another structure of this formula, one built by analogy with a form of NaCuHfSe₃, in space group Pnma."]}, "run_times": {"this_property": ["r²SCAN single point with electric field gradients (12 atoms, 160 k-points): 33 s on 4 vCPUs (Intel Xeon).", "r²SCAN single point (12 atoms, 160 k-points): 43 s on 4 vCPUs (Intel Xeon).", "Together these used 5.1 vCPU-minutes."]}}